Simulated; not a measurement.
{"film": "amorphous InGaZnO₄ of low density (5.53 g/cm³)", "defect": "an added H₂ molecule", "series": "H₂ molecules in amorphous InGaZnO₄ of low density (5.53 g/cm³), from site to site", "method": "Plane-wave PAW DFT in our DFT code, at the one k-point (¼, ¼, ¼) and at the film's own fixed lattice. r²SCAN found the structures, with the middle of a smooth cutoff at 330 eV in the searches and then at 540 eV. HSE06, DD-PBE0 and HISS are single points at those structures, at 510 eV. DD-PBE0 has 1/ε∞ = 0.292 of exact exchange, by the film's calculated ε∞, and HISS is a double range-separated hybrid. An even number of electrons was relaxed without spin, and then tested for a lower magnetic state in r²SCAN, but in the hybrids only at saddles with a narrow gap. \"HSE06, relaxed\" is no single point, but has each structure converged again in HSE06. At each charge DFT relaxed starting structures about the site, and for a full shell that stayed there a learned potential proposed more. The lowest form at the site was taken, which needn't be the lowest in the cell. Where hops were searched, it then settled, step by step, into any lower minimum that it reaches with its electrons kept, either over less than 0.2 eV or, if that minimum is no hop away, by a way no higher than its lowest hop. Values are for the settled form unless they say otherwise. Only intact H₂ was searched, and a split pair may lie lower. Its turning is treated as a harmonic vibration, which is crude in a wide void. A formation energy has the Fermi level at the conduction edge, counts O from ½O₂ and H from ½H₂ at rest, and has Kumagai and Oba's correction for a charge's images. A level (q/q′) is the Fermi level at which those charges tie. Levels are counted from the same method's conduction edge in the perfect cell, with its atoms at rest, so a negative one is in the gap and a positive one in the band. That edge is at Γ, from a 2×2×2 mesh. Electrons that spread over more than a quarter of the atoms are the band's, and give no value. Atoms' shares and charges, lengths and harmonic wavenumbers are r²SCAN's. A free energy adds the ideal gas and three modes for each atom that comes or goes, and no other change in the film's vibrations or edges. To see whether the glass itself had relaxed, each full shell's form was undone, with any missing O put back in the best of up to 25 holes. A form one hop away wasn't, and may include such a gain. It's the end of one of the lowest few hops, and others may end lower. In, Ga and Zn count as bonded to O within 2.65, 2.35 and 2.5 Å, and to H within 2.45, 2.2 and 2.25. A bond to O is broken or made if it passes that by 0.15 Å on both sides. Coordinates are in Å from the O, the vacant site, the H or the middle of two H.", "film's_making": "The film is modelled by 8 cubic, periodic and stoichiometric cells of 168 atoms, with no surface and no hydrogen of their own. A learned potential cooled each from a melt, at 10 K/ps from 1,900 to 700 K, in a swollen box that it then released, which left it less dense, with wider voids. r²SCAN relaxed the cells to zero pressure, though a cube keeps a shear stress of about 1 GPa, and aged them: it put a vacancy (neutral, and +2) or a proton at each O, or a hydride beside each metal atom, relaxed, undid that and relaxed again, and kept any form that was over 0.04 eV lower with no O–O or metal–metal bond. A wider search can still find lower ones. A sputtered or ALD film isn't made so, and its structure may differ.", "known_errors": "At 34 sites r²SCAN's search was repeated with twice the effort and another seed. Of their 60 forms, 49 kept their energy within 0.05 eV. Seven came out lower, by up to 0.4 eV (about 30% of r²SCAN's gap), and four higher, by up to 0.75. Forms in five compositions were relaxed again in cells eight times as large, in r²SCAN at the lower cutoff and with no new search. Some bare vacancies then gave their electrons to the band, and fell by 0.4 to 1.5 eV (30% of r²SCAN's gap or more), so the small cell can hold forms that a film wouldn't. They were all three neutral ones whose filled level lay within 0.3 eV of the conduction edge, three of 13 from there to 0.7, and seven of nine at +1 within 0.6, but none of 13 deeper forms. With electrons kept at the defect, 39 levels moved by 0.05 eV (root mean square; 4% of that gap), and 81 formation energies by 0.06, but 20 others, in which more than five atoms move over 0.5 Å, by 0.18 (15%). At the same structures, 16 r²SCAN levels differed in VASP by 0.04 eV, and 40 formation energies by 0.07 (root mean squares; 3 and 5% of the gap). From each method's conduction edge, 29 levels lay on average 0.57 eV higher in r²SCAN than in the RPA with G₀W₀'s edge, and 0.40 higher in HSE06 (19 and 14% of G₀W₀'s gap). DD-PBE0's and HISS's differed from the RPA's by 2 and 5% of it (root mean squares), though their gaps are 17% wider.", "lab_check": "We found no measured energy of H₂ in such a film, so that is unchecked. In crystalline ZnO, r²SCAN's harmonic H–H stretch was 1.4% under the one that measured lines imply.", "cell": {"atoms": "In24 Ga24 Zn24 O96", "side_Å": 13.19, "film's_density_g/cm³": 5.53}, "site": "cell 8, site 126, an O that was chosen beside its cell's widest void", "cell's_gap_eV": {"r²SCAN": 1.25, "HSE06": 2.37, "DD-PBE0": 3.49, "HISS": 3.29, "HSE06, relaxed": 2.42}, "charges": [{"charge": "0", "starting_structures": "33, of which 4 went to another place or bonding", "hydrogen_is": "H₂", "hydrogen": [{"nearest_O_Å": 2.48, "other_H_Å": 0.748, "Bader_charge_e": -0.04}, {"nearest_O_Å": 2.542, "other_H_Å": 0.748, "Bader_charge_e": 0.03}], "from_the_chosen_site_Å": 3.03, "film's_change": {"furthest_move": "O by 0.04 Å"}, "atoms_within_3.5_Å_xyz": "H -0.03 0.26 0.27; H 0.03 -0.26 -0.27; O 0.79 -2.68 -0.12; O -0.83 0.22 -2.72; O 0.14 2.00 2.02; Zn 2.14 -1.76 0.88; O 2.93 -0.29 -0.23; O -2.57 0.05 1.67; Zn -0.03 2.03 -2.32; O -0.61 3.06 -0.78; Ga 2.78 1.38 -0.94; Ga 0.47 3.17 0.63; O 2.17 2.72 0.16; O 1.84 1.61 -2.49", "H's_wavenumbers_cm⁻¹": [4318, 409, 398, 337, 236, 196], "formation_energy_eV": {"r²SCAN": -0.03, "HSE06": 0.06, "DD-PBE0": 0.05, "HISS": 0.02, "HSE06, relaxed": 0.06}, "a_lower_form_one_hop_away": {"hop": "from H₂ to one H on metal and a hydroxyl", "barrier_in_r²SCAN_eV": 0.93, "formation_energy_eV": {"r²SCAN": -0.11, "HSE06": -0.01, "DD-PBE0": -0.01, "HISS": 0.03, "HSE06, relaxed": -0.01}}, "to_add_for_a_free_energy_eV": {"for its H, against 0.05 bar of H₂": {"100 °C": 0.54, "250 °C": 0.73, "400 °C": 0.92}}}], "note_on_the_runs": "A run of rough relaxations has up to four, with the time of all and the steps of the longest.", "run_times": ["rough r²SCAN relaxations of a search, in our DFT code, 11 runs (168 to 170 atoms): 42 to 416 s each on 8 vCPUs (AMD EPYC).", "relaxations with a learned potential, and not DFT (170 atoms): 3 s on one shared H100.", "r²SCAN relaxation and single point, in our DFT code, 2 runs (168 to 170 atoms): 192 to 220 s each on 8 vCPUs (AMD EPYC).", "single points in HSE06, DD-PBE0, HISS, with the search for lower states, in our DFT code, 2 runs (168 to 170 atoms): 38 to 68 s each on one H200.", "HSE06 relaxation and single point, in our DFT code, 2 runs (168 to 170 atoms): 28 to 33 s each on one H200.", "r²SCAN force constants by finite differences, in our DFT code (170 atoms): 406 s on 8 vCPUs (AMD EPYC).", "the molecule H₂ in each method, in our DFT code (2 atoms): 53 s on one H200.", "single points in r²SCAN, HSE06, DD-PBE0, HISS, with the search for lower states, in our DFT code (168 atoms): 132 s on one H200.", "single points in HSE06, with the search for lower states, in our DFT code (168 atoms): 52 s on one H200."]}